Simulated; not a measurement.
{"formula": "SrZn2As2", "space_group": "P-3m1", "property": "point defect", "of": {"defect": "Zn on As's site"}, "method": {"name": "DD-RSH-CAM supercell at one k-point, with the atoms held where r²SCAN left them after a search in PBEsol, and corrected for its size", "program": "VASP 6.6.1, with our DFT code for the band gap and the permittivities, and pydefect 0.10.1 for the correction", "known_error": "This sort of defect wasn't checked systematically, but donors' levels deeper than 0.1 eV were 0.4 eV from measured ones on average, and anion vacancies' 0.2 eV."}, "notes": ["Charges from +3 to −3 were calculated, in a supercell of 50 atoms whose images lie 10.3 Å apart. There, at one mean-value k-point, away from Γ, VASP relaxed 24 defect structures with PBEsol, and then, with r²SCAN, the best at each charge that the defect held. A relaxation stops, often at its first step in the second functional, once it is predicted to gain under 4 meV more in the first or 8 meV in the second, and that gain is counted. One that runs out of steps may have up to 50 meV left. The size correction (after Kumagai and Oba) uses a static permittivity of 17 to 20 by axis."], "caution": "Some of these results are doubtful; see the notes after them.", "structure": {"cell": {"a": 4.214, "c": 7.271}, "sites": [["Sr", "1a", 0, 0, 0], ["Zn", "2d", "1/3", "2/3", 0.3713], ["As", "2d", "1/3", "2/3", 0.7278]], "relaxed_in": "r²SCAN", "starting_structure": "a calculated one from the Materials Project"}, "values": {"host_band_gap_eV": 1.32, "stable_charges": [3, 2, 1, 0, -1, -2], "further_charges_may_be_stable": true, "transition_levels": [{"charges": "+3/+2", "above_valence_band_eV": 0.02, "below_conduction_band_eV": 1.3}, {"charges": "+2/+1", "above_valence_band_eV": 0.25, "below_conduction_band_eV": 1.08}, {"charges": "+1/0", "above_valence_band_eV": 0.57, "below_conduction_band_eV": 0.75}, {"charges": "0/-1", "above_valence_band_eV": 0.79, "below_conduction_band_eV": 0.54}, {"charges": "-1/-2", "above_valence_band_eV": 1.11, "below_conduction_band_eV": 0.21}]}, "ground_state": {"method": "r²SCAN", "program": "our DFT code", "energy_above_hull_meV_per_atom": 0, "magnetic_order": "none"}, "notes_on_the_results": {"notes": ["VASP then ran DD-RSH-CAM on seven of the defect's structures and on the perfect cell, with the atoms held. Those are the states that were stable in r²SCAN or might become so, and the hybrid hasn't tested any other charge. The valence-band top is the perfect cell's highest level, moved by r²SCAN's step from its k-point to the true top, and the gap of 1.3 eV is DD-RSH-CAM's by our DFT code. DD-RSH-CAM's share of exact exchange falls from 100% at short range to 9% at long range, which is the inverse of the crystal's electronic permittivity, and is half way between at 0.4 Å.", "As the Fermi level rises through the gap, the defect's charge goes from +3 to +2, then +1, then 0, then −1, then −2. (+3/+2) lies 0.02 eV above the valence-band top and 1.30 eV below the conduction-band bottom. (+2/+1) lies 0.25 eV above the valence-band top and 1.08 eV below the conduction-band bottom. (+1/0) lies 0.57 eV above the valence-band top and 0.75 eV below the conduction-band bottom. (0/−1) lies 0.79 eV above the valence-band top and 0.54 eV below the conduction-band bottom. (−1/−2) lies 1.11 eV above the valence-band top and 0.21 eV below the conduction-band bottom.", "Counting from the valence-band top, the study from r²SCAN's energies, in HSE06's gap of 1.1 eV, has (+2/+1) at 0.03 eV; (+1/0) at 0.39 eV; (0/−1) at 0.60 eV; (−1/−2) at 0.97 eV. That puts (+2/+1) 1.12 eV, (+1/0) 0.76 eV, (0/−1) 0.54 eV and (−1/−2) 0.18 eV below HSE06's conduction-band bottom.", "At a charge of −2, with one unpaired electron and 41% of the atoms' spin on two Zn, it has 4 Zn at 2.40 to 2.51 Å and 3 Sr at 3.03 to 3.13 Å, where As had 4 Zn at 2.54 to 2.59 Å and 3 Sr at 3.14 Å. At a charge of −1, it has 4 Zn at 2.43 to 2.52 Å and 3 Sr at 3.16 to 3.24 Å, where As had 4 Zn at 2.54 to 2.59 Å and 3 Sr at 3.14 Å. At a charge of 0, with one unpaired electron and 54% of the atoms' spin on three Zn and one As, it has 4 Zn at 2.47 to 2.54 Å and 3 Sr at 3.22 to 3.35 Å, where As had 4 Zn at 2.54 to 2.59 Å and 3 Sr at 3.14 Å. At a charge of +1, it has 4 Zn at 2.46 to 2.74 Å and 3 Sr at 3.28 to 3.44 Å, where As had 4 Zn at 2.54 to 2.59 Å and 3 Sr at 3.14 Å, and lies 0.3 Å off the site. At a charge of +2, with one unpaired electron and 48% of the atoms' spin on two Zn and one As, it has 4 Zn at 2.58 to 2.79 Å and 3 Sr at 3.35 to 3.47 Å, where As had 4 Zn at 2.54 to 2.59 Å and 3 Sr at 3.14 Å, and lies 0.3 Å off the site.", "That near the valence-band top, and at so high a charge, (+3/+2) and (+2/+1) may not lie in the gap at all, given the error of the correction for the cell's size. That near the conduction-band bottom, and at so high a charge, (−1/−2) may not lie in the gap at all, given the error of the correction for the cell's size.", "No charge more positive than +3 was calculated, though it may reach one, so a level may be missing. Only the nearest neighbours are listed, so longer bonds may be left out.", "In r²SCAN another spin lay about as low at a charge of +1, 0 and −1. The hybrid wasn't run with that spin, so such a charge may be more stable than it seems here.", "The charges +2 and 0 are stable by 0.12 eV at most, which is within this method's error, so they may not all be stable.", "The remaining notes are on the crystal's structure and ground state.", "Learned potentials relaxed some other structures of this formula and put them higher, and DFT didn't calculate them, so one may still be lower.", "At its size, the gap in r²SCAN is typically 20 to 40% too narrow, by our tests, and can be under half the real one."]}, "run_times": {"this_property": ["Our DFT code, r²SCAN DFPT permittivity and Born charges with their ground state (5 atoms, 375 k-points, further k-points of its own for the field's response): 34 s on 16 vCPUs (AMD EPYC).", "Our DFT code, RPA@r²SCAN dielectric matrix at one q-point with its ground state (5 atoms, 9 k-points, 1,004 empty bands, 150 eV screening cutoff): 9 s on 16 vCPUs (Intel Xeon).", "Our DFT code, DD-RSH-CAM single point (5 atoms, 196 k-points): 31 s on 16 vCPUs (Intel Xeon).", "Our DFT code, DD-RSH-CAM's screened stand-in single point with band energies (5 atoms, 196 k-points, bands at 2 k-points): 36 s on 16 vCPUs (Intel Xeon).", "Our DFT code, r²SCAN single point (5 atoms, 144 k-points): 5 s on 4 vCPUs (Intel Xeon 6975P-C).", "Our DFT code, HSE06 single point with band energies (5 atoms, 196 k-points, bands at 2 k-points): 94 s on 16 vCPUs (AMD EPYC 7R43).", "Our DFT code, r²SCAN single point with band energies (5 atoms, 196 k-points, bands at 4 k-points): 3 s on 4 vCPUs (Intel Xeon 6975P-C).", "Our DFT code, r²SCAN DFPT Γ-point phonons, permittivity and Born charges with their ground state (5 atoms, 375 k-points, further k-points of its own for the field's response): 43 s on 16 vCPUs (AMD EPYC).", "pydefect, finite-size charge corrections, 34 runs: 1 to 4 s each on 4 vCPUs, summing to 78 s.", "Its runs, timed or not, include those on the perfect crystal, and the semilocal search for the defect's structures."]}}